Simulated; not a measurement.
{"formula": "BaLa3Mn4O12", "space_group": "Im-3m", "property": "band gap", "method": {"name": "HSE06, without phonons or spin–orbit coupling", "program": "dft", "known_error": "In our tests HSE06 and r²SCAN disagreed on which magnets are half-metals, as on Co₂MnSi and Co₂FeSi, and we have no test of one spin's gap against measurement."}, "notes": ["HSE06 exaggerates a metal's splitting of the spins, and can make a half-metal of one that really has no such gap, or no moments.", "The calculation keeps the crystal's symmetry, so it could miss a gap that needs orbitals or charges to order, or atoms to pair.", "The remaining notes are on the crystal's structure and ground state.", "r²SCAN+U can choose the wrong magnetic order, or give one to a crystal that really has none."], "caution": "The crystal's structure or ground state is in some doubt; see the notes after the results.", "structure": {"cell": {"a": 7.813}, "sites": [["Ba", "2a", 0, 0, 0], ["La", "6b", 0, 0.5, 0.5], ["Mn", "8c", 0.25, 0.25, 0.25], ["O", "24h", 0, 0.2563, 0.2563]], "relaxed_in": "r²SCAN+U (U = 1.7 eV on Mn)", "starting_structure": "a calculated one from the Alexandria database"}, "values": {"band_gap_eV": 0.0, "gap_of_one_spin_eV": 4.53, "sizes_of_the_largest_moments_within_atomic_spheres_μB": {"Mn": 3.32}}, "ground_state": {"method": "r²SCAN+U", "program": "dft", "energy_above_hull_meV_per_atom": 7, "band_gap_eV": 0.0, "magnetic_order": "ferromagnetic"}, "notes_on_the_results": {"notes": ["It is a half-metal in HSE06: the minority spin has a gap of 4.53 eV, with the Fermi level about 2.4 eV above the gap's lower edge.", "In r²SCAN+U it is a half-metal too.", "The remaining notes are on the crystal's structure and ground state.", "The crystal lies 7 meV per atom above another structure of this formula, one from the Materials Project in space group R-3c.", "The Mn ions lie on a symmetry axis and, by a rough count from the net moment, may have their d level partly filled, and no run started from a Jahn–Teller distortion that alternates from ion to ion. So r²SCAN+U could have missed a gap that needs such a distortion, or an order of the orbitals or charges.", "The crystal comes out as a metal with its U, which suits insulators: a U favours moments, and an order of charges or orbitals that would open a gap can be missed."]}, "run_times": {"this_property": ["HSE06 single point with band energies, 2 runs (20 atoms, 4×4×4 k-mesh, bands at 3 k-points, spin-polarised): 82 s to 2.1 min each on 16 vCPUs (Intel Xeon).", "PBEsol+U single point, 6 runs (20 atoms, 3×3×3 k-mesh, spin-polarised): 12 to 31 s each on 4 vCPUs (Intel Xeon), summing to 2.1 min.", "PBEsol+U search for the lowest filling of the orbitals (20 atoms, 3×3×3 k-mesh, spin-polarised, light settings): 2.5 min on 4 vCPUs (Intel Xeon).", "Together these used 74 vCPU-minutes."]}}